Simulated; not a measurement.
{"formula": "Zn5Al2S8", "space_group": "I-4m2", "property": "Seebeck coefficient against doping and temperature", "of": {"carriers": "electrons"}, "method": {"name": "Boltzmann equation at a constant relaxation time, on r²SCAN's bands with spin–orbit coupling", "program": "The DFT code and BoltzTraP2 26.3.1", "known_error": "In our only tests with gaps over 1 eV in r²SCAN, on three oxides and TiCoSb, whose gaps reach 2.2 eV, it fell short of all 14 measured coefficients, typically by a third."}, "notes": ["BoltzTraP2 interpolated the bands from 94 k-points that symmetry leaves distinct, and misses further points near the edges by about 2 meV.", "Each mass is that of one parabolic band with as many electrons and the same conductivity or Seebeck coefficient.", "The values without an axis are for grains of all orientations side by side.", "While one sign of carrier conducts, the coefficient depends on how the relaxation time changes with energy, and not on its length. The second set of values has scattering in proportion to the density of states, which in doped crystals missed measurements by more, nearly always falling short, and sometimes had the wrong sign.", "Doping only moves the Fermi level in the static crystal's bands, which is crude at 10²¹ per cm³. Phonon drag and polarons are left out, and whether the crystal can be so doped or so heated isn't calculated.", "The remaining notes are on the crystal's structure and ground state.", "The gap in r²SCAN is typically 20 to 30% too narrow, by our tests."], "caution": "Some of these results are doubtful; see the notes after them.", "values": {"net_doping_per_cm3": [1e+18, 1e+19, 1e+20, 1e+21], "seebeck_coefficient_microvolt_per_K": {"300 K": [-311, -134, -38, null], "600 K": [-403, -214, -85, null], "900 K": [-470, -278, -137, null]}, "seebeck_coefficient_with_scattering_by_density_of_states_microvolt_per_K": {"300 K": [-261, -95, -7, null], "600 K": [-348, -161, -18, null], "900 K": [-398, -205, -40, null]}, "seebeck_coefficient_by_axis_microvolt_per_K": {"a": {"300 K": [-311, -134, -39, null], "600 K": [-404, -215, -86, null], "900 K": [-471, -279, -137, null]}, "c": {"300 K": [-310, -133, -35, null], "600 K": [-401, -211, -82, null], "900 K": [-468, -276, -138, null]}}, "conductivity_over_relaxation_time_1e18_per_ohm_m_s": {"300 K": [0.11, 1.1, 9.1, null], "600 K": [0.11, 1.0, 8.7, null], "900 K": [0.098, 0.96, 8.2, null]}, "conductivity_over_relaxation_time_by_axis_1e18_per_ohm_m_s": {"a": {"300 K": [0.12, 1.1, 9.7, null], "600 K": [0.11, 1.1, 9.3, null], "900 K": [0.1, 1.0, 8.6, null]}, "c": {"300 K": [0.1, 1.0, 8.0, null], "600 K": [0.097, 0.94, 7.6, null], "900 K": [0.088, 0.86, 7.2, null]}}, "fermi_level_above_the_conduction_band_bottom_eV": {"300 K": [-0.03, 0.06, 0.29, null], "600 K": [-0.11, 0.02, 0.27, null], "900 K": [-0.22, -0.03, 0.23, null]}, "conductivity_mass_in_electron_masses": {"300 K": [0.25, 0.26, 0.31, null], "600 K": [0.26, 0.27, 0.32, null], "900 K": [0.29, 0.29, 0.35, null]}, "seebeck_mass_in_electron_masses": {"300 K": [0.24, 0.24, 0.27, null], "600 K": [0.25, 0.25, 0.32, null], "900 K": [0.28, 0.29, 0.39, null]}, "highest_power_factor_over_relaxation_time_1e10_W_per_m_K2_s": {"300 K": 4.3, "600 K": 16, "900 K": 35}, "doping_at_that_power_factor_per_cm3": {"300 K": 4e+20, "600 K": 5e+20, "900 K": 5e+20}, "seebeck_coefficient_at_that_power_factor_microvolt_per_K": {"300 K": -40, "600 K": -74, "900 K": -105}, "with_a_coefficient_of_at_least_100_microvolt_per_K": {"highest_power_factor_over_relaxation_time_1e10_W_per_m_K2_s": {"300 K": 2.0, "600 K": 5.7}, "doping_at_that_power_factor_per_cm3": {"300 K": 1e+19, "600 K": 6e+19}, "seebeck_coefficient_at_that_power_factor_microvolt_per_K": {"300 K": -134, "600 K": -100}}, "gap_of_these_bands_eV": 2.94}, "structure": {"cell": {"a": 7.563, "c": 10.525}, "sites": [["Zn", "2a", 0, 0, 0], ["Zn", "8h", 0.2377, 0.7377, 0.25], ["Al", "4f", 0, 0.5, 0.0085], ["S", "8i", 0.2446, 0, 0.6147], ["S", "8i", 0.2554, 0, 0.1247]], "relaxed_in": "r²SCAN", "starting_structure": "a calculated one, made by putting other elements into a structure from the Materials Project or the Crystallography Open Database and relaxing it with the learned potential PET-OMat"}, "ground_state": {"method": "r²SCAN", "program": "dft", "energy_above_hull_meV_per_atom": 28, "magnetic_order": "none"}, "notes_on_the_results": {"notes": ["The bands have a gap of 2.94 eV, against a gap of 2.95 eV without spin–orbit coupling.", "Within 0.3 eV of their bottom, the conduction bands have minima at Γ (one valley).", "A null Seebeck coefficient at one doping is where the Fermi level would lie over 0.5 eV beyond the gap, which wasn't calculated.", "The highest power factor is sought among the dopings of 10¹⁷ to 10²¹ per cm³ that give the coefficient the carriers' own sign, and leave the Fermi level within 0.5 eV of the gap. At 300, 600 and 900 K it is still rising at one of those limits. At 300 and 600 K its coefficient is under 100 μV/K in size, so the carriers' own conduction of heat would leave a poor thermoelectric."]}, "run_times": {"this_property": ["r²SCAN+SOC single point with band energies, 3 runs (15 atoms, 3×3×3 k-mesh): from 16 s (bands at 18 k-points) to 48 s (bands at 69 k-points) on 16 vCPUs (Intel Xeon), summing to 84 s.", "BoltzTraP2, band interpolation and Boltzmann transport (15 atoms, 34 bands, 94 irreducible k-points): 6 s on 4 vCPUs (Intel Xeon).", "BoltzTraP2, band interpolation and search for valleys (15 atoms, 34 bands, 94 irreducible k-points): 2 s on 4 vCPUs (Intel Xeon).", "Together these used 23 vCPU-minutes."]}}